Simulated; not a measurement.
{"formula": "Cs2CeThSe4", "space_group": "P2/m", "property": "orbital make-up of the electronic states", "method": {"name": "r²SCAN+rVV10, with Löwdin's projections of the states", "program": "our DFT code", "known_error": "In our tests on 61 crystals, our DFT code and VASP agreed within 0.05 eV on a centre and 1 point on a share nine times in ten, but another choice of orbitals often changes a share by 10 to 60% of itself, and typically moves a centre by 0.1 eV, or by 0.3 for an early metal's d and 0.7 for a metal's p."}, "notes": ["Our DFT code projects the states on free atoms' orbitals, made orthogonal by Löwdin's method, and our own script averages over energy, so counts and shares are approximate.", "A shell's centre is the mean energy of the middle 80% of its filled states, over all its element's atoms, and its marks are the means around their 10% and 90% points. Its count includes its share of the bonds, so a formally empty shell has one too.", "Energies are from the Fermi level, and states are counted down to −12 eV, or −17 for Cs 5p, Ce 5d, Th 6d and Se 4p. A shell may have gaps between its marks, so its centre is a mean and needn't be a level. Weight in a distant band can pull a mark far out, and the centre too.", "Densities of states are of both spins, and are converged to about 5%, except beside narrow peaks and in dips. Those at the Fermi level are averaged over about 0.1 eV, so beside a steep edge they take in its tail.", "The empty d shell of Cs isn't projected on, though those of Ca, Sr and Ba are. So the other atoms' figures take in part of that weight, and can read up to about a fifth higher than they would beside one of those three.", "The rest of the states lies in shells that aren't named, such as most elements' outer s, or in no orbital, as between the atoms. Most metals' empty p shells aren't projected on, so their neighbours' counts and shares take in part of that weight.", "The d shells of Ce and Th are wide enough to take in part of the neighbours' states, so their weight in the filled states and at the Fermi level can be too high.", "The f shell of Th is empty in the free atom, so its count is mixed in from other states, and its weight in the filled states and at the Fermi level depends much on the projection.", "The remaining notes are on the crystal's structure and ground state.", "r²SCAN leaves the 4f electron of trivalent Ce at the Fermi level, which can make an insulator a metal. A partly filled 4f shell has several states in r²SCAN, and a calculation can end in one that is up to 0.1 eV per atom above the lowest.", "r²SCAN+rVV10 can give a metal moments that are too large, or that the real one lacks, and can choose the wrong order."], "caution": "The crystal's structure or ground state is in some doubt; see the notes after the results.", "structure": {"cell": {"a": 7.525, "b": 4.338, "c": 8.731, "beta": 106.65}, "sites": [["Cs", "1a", 0, 0, 0], ["Cs", "1e", 0.5, 0.5, 0], ["Ce", "1f", 0, 0.5, 0.5], ["Th", "1g", 0.5, 0, 0.5], ["Se", "2m", 0.2392, 0, 0.6944], ["Se", "2n", 0.2744, 0.5, 0.3055]], "relaxed_in": "r²SCAN+rVV10", "starting_structure": "a calculated one from the Alexandria database"}, "values": {"filled_shells": {"Cs 5p": {"electrons_per_atom": 6.0, "centre_eV": -10.45, "lower_mark_eV": -10.8, "upper_mark_eV": -10.2}, "Ce 5d": {"electrons_per_atom": 1.8, "centre_eV": null, "lower_mark_eV": null, "upper_mark_eV": -1.1}, "Ce 4f": {"electrons_per_atom": 1.3, "centre_eV": -0.89, "lower_mark_eV": -2.6, "upper_mark_eV": -0.4}, "Th 6d": {"electrons_per_atom": 2.4, "centre_eV": null, "lower_mark_eV": null, "upper_mark_eV": -0.7}, "Th 5f": {"electrons_per_atom": 0.5, "centre_eV": -3.41, "lower_mark_eV": -4.3, "upper_mark_eV": -1.7}, "Se 4p": {"electrons_per_atom": 4.7, "centre_eV": -3.91, "lower_mark_eV": -4.9, "upper_mark_eV": -3.1}}, "states_at_the_fermi_level_per_eV_per_atom": 0.72, "mean_states_per_eV_per_atom_in_ranges_from_the_fermi_level": {"−1.5 to 0 eV": 0.17, "−0.3 to 0 eV": 0.37, "0 to 0.3 eV": 1.2, "0 to 1.5 eV": 2.15}, "shares_at_the_fermi_level_percent": {"Ce 4f": 35, "Th 6d": 27, "Ce 5d": 16, "Th 5f": 6, "Se 4p": 5, "the rest": 11}, "states_at_the_fermi_level_per_eV_per_atom_of_its_element": {"Ce 5d": 0.93, "Ce 4f": 2.0, "Th 6d": 1.57, "Th 5f": 0.33, "Se 4p": 0.075}}, "ground_state": {"method": "r²SCAN+rVV10", "program": "our DFT code", "energy_above_hull_meV_per_atom": 16, "magnetic_order": "antiferromagnetic", "kind_of_order_is_decided_in_this_method": false}, "notes_on_the_results": {"notes": ["Part of Ce 5d lies far down, among the s bands, which pull its lower mark down to −11.6 eV, and can pull its centre too, which comes out at −4.37 eV, so neither is given as a value.", "Part of Th 6d lies far down, among the s bands, which pull its lower mark down to −12.0 eV, and can pull its centre too, which comes out at −4.59 eV, so neither is given as a value.", "Within 1.5 eV of the Fermi level the density of states, per eV and atom and averaged over about 0.1 eV, is highest (4.61) at +1.15 eV. It stays above half of that from +0.93 to +1.43 eV. Unaveraged, it is under 0.002, as in a gap or a very light band, from about −2.83 to −0.88 eV.", "These states are calculated without spin–orbit coupling, which would split Ce 4f, Cs 5p, Se 4p, Th 5f and Th 6d.", "The remaining notes are on the crystal's structure and ground state.", "The magnetic order is undecided, since the lowest states are too close to rank with confidence."]}, "run_times": {"this_property": ["Our DFT code, r²SCAN+rVV10 single point with density of states (16 atoms, 120 k-points, 540-point k-mesh for the density of states, spin-polarised): 8.0 min on 16 vCPUs (Intel Xeon)."]}}